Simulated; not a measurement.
{"formula": "Cu5Ga2Al", "space_group": "I4/mmm", "property": "relaxed structure and formation energy", "method": {"name": "r²SCAN", "program": "dft", "known_error": "On alloys and other crystals with few anions or none in our tests, it missed measured formation enthalpies by 0.05 eV per atom and volumes by 1.5% on average. Its competing phases and elements may have used any of our builds. Put on one zero, their energies agreed within 0.13 meV per atom in nine of ten, but about one magnetic run in fifty ended in another state."}, "notes": ["A learned potential took the relaxation's first steps, and DFT finished it. No distortion of lower symmetry was looked for, except any that an order of spins or orbitals brings, so the crystal may be unstable against one.", "The hull is built from a list of measured and predicted phases of these elements, in the same method. Most of those were relaxed by a learned potential and then loosely by DFT, which in a few left the potential's cell as it was.", "In our tests the cohesive energies of 22 transition metals missed by 0.4 eV per atom on average, and a compound carries its elements' errors in proportion.", "The states at the Fermi level are averaged over about 0.1 eV.", "A label such as Cu1 counts that element's sites, in the structure's order.", "The formation energy is relative to fcc Cu, α-Ga and fcc Al.", "Our list of phases has no other structure of this formula, so none was compared."], "structure": {"cell": {"a": 3.757, "c": 14.286}, "sites": [["Cu", "2a", 0, 0, 0], ["Cu", "8g", 0, 0.5, 0.1236], ["Ga", "4e", 0, 0, 0.2491], ["Al", "2b", 0, 0, 0.5]], "relaxed_in": "r²SCAN", "before_relaxation": {"source": "a calculated one from the Alexandria database", "space_group": "I4/mmm", "cell": {"a": 3.874, "c": 13.987}, "sites": [["Cu", "2a", 0, 0, 0], ["Cu", "8g", 0, 0.5, 0.1232], ["Ga", "4e", 0, 0, 0.2489], ["Al", "2b", 0, 0, 0.5]]}}, "values": {"formation_energy_eV_per_atom": -0.102, "energy_above_hull_meV_per_atom": 62, "cohesive_energy_eV_per_atom": 3.7, "band_gap_eV": 0.0, "states_at_fermi_level_per_eV_per_atom": 0.21, "unenhanced_sommerfeld_coefficient_mJ_per_K2_per_mol_of_atoms": 0.48, "density_g_per_cm3": 7.97, "volume_Å3_per_atom": 12.6, "magnetic_order": "none", "dimensions_of_bonding": 3, "is_polar": false, "nearest_neighbours_Å": {"Cu–Al": 2.58, "Cu–Cu": 2.58, "Cu–Ga": 2.6}, "neighbours": {"Cu1": "8 Cu at 2.58 Å and 4 Al at 2.66 Å [cuboctahedron]", "Cu2": "6 Cu (2 at 2.58 and 4 at 2.66 Å), 2 Al at 2.58 Å and 4 Ga (2 at 2.60 and 2 at 2.61 Å) [cuboctahedron]", "Ga": "8 Cu (4 at 2.60 and 4 at 2.61 Å) and 4 Ga at 2.66 Å [cuboctahedron]", "Al": "12 Cu (8 at 2.58 and 4 at 2.66 Å) [cuboctahedron]"}, "shortest_distances_of_other_pairs_Å": {"Ga–Al": 3.58, "Al–Al": 3.76}, "lowest_mixture_of_other_formulas": [{"formula": "Cu10Ga7", "space_group": "C2/m", "share_of_atoms": 0.531, "formation_energy_eV_per_atom": -0.121, "structure_is_by_analogy": true}, {"formula": "Cu9Al4", "space_group": "P-43m", "share_of_atoms": 0.406, "formation_energy_eV_per_atom": -0.23, "structure_is_from": "the Materials Project"}, {"formula": "CuGa", "space_group": "C2/m", "share_of_atoms": 0.062, "formation_energy_eV_per_atom": -0.116, "structure_is_from": "our own calculations"}], "energy_above_that_mixture_meV_per_atom": 62}, "notes_on_the_results": {"notes": ["No lower state came from starting with parallel spins."]}, "run_times": {"relaxation_and_ground_state": ["The learned potential PET-MAD, first guess at the structure, which DFT may not use (8 atoms): 18 s on 4 vCPUs (AMD EPYC).", "r²SCAN single point, 5 runs (8 atoms): from 5 s (400 k-points, light settings) to 15 s (1,125 k-points) on 4 vCPUs (AMD EPYC), summing to 53 s.", "r²SCAN relaxation (8 atoms, 400 k-points, 5 steps): 14 s on 4 vCPUs (AMD EPYC).", "r²SCAN relaxation (8 atoms, 1,125 k-points, 7 steps): 12 s on 16 vCPUs (AMD EPYC).", "r²SCAN single point with band energies (8 atoms, 512 k-points, bands at 184 k-points): 20 s on 4 vCPUs (AMD EPYC).", "Together these used 10 vCPU-minutes."]}}